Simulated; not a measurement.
{"series": "The resistance of the Σ73 (11 -3 4)[11-2] symmetric tilt boundary in cubic conductors", "what_changes": "the conductor, and with it any crystal structure and the boundary's lowest form, such as which element lies on its plane", "about": "These values are gathered from the members' own records, and the series may have further members that aren't given here. A pair of members is compared in the methods that have both. The methods disagree on it if two put it in opposite orders, each by more than any stated margin, and it's otherwise too close to tell if one is within that margin. Signs are counted likewise. A percentage is null where the mean size is within the margin. Agreement between methods doesn't show that they're right.", "quantities": [{"quantity": "the specific resistance at 300 K, in fΩ m²", "methods_and_checks": [{"for": ["Mo (bcc)"], "about": "Landauer transmission from plane-wave DFT, in r²SCAN, PBEsol and LAK (the meta-GGA of Lebeda, Aschebrock and Kümmel), across one flat, ordered boundary that r²SCAN relaxed from potentials' proposals. The resistance leaves out the perfect crystals' ballistic one. This method missed its lab check. As a share of what measured polycrystals show for each boundary crossed, which is itself uncertain by up to twofold, the median resistance of clean coincidence boundaries was about 90% in Al, 20% in Cu and 20% in Ni. Against less certain measurements it was about 50% in Au and 80% in Mo. Aluminium's coherent twin resisted 9 times as much as in its one measurement, in each of two programs. Earlier studies by this method missed too, as real boundaries in bulk metals resisted more than the calculated ones."}, {"for": ["Ta (bcc)", "W (bcc)"], "about": "Landauer transmission from plane-wave DFT, in r²SCAN, PBEsol, LAK (the meta-GGA of Lebeda, Aschebrock and Kümmel) and PBEsol+SOC (with spin–orbit coupling), across one flat, ordered boundary that r²SCAN relaxed from potentials' proposals. The resistance leaves out the perfect crystals' ballistic one. This method missed its lab check. As a share of what measured polycrystals show for each boundary crossed, which is itself uncertain by up to twofold, the median resistance of clean coincidence boundaries was about 90% in Al, 20% in Cu and 20% in Ni. Against less certain measurements it was about 50% in Au and 80% in Mo. Aluminium's coherent twin resisted 9 times as much as in its one measurement, in each of two programs. Earlier studies by this method missed too, as real boundaries in bulk metals resisted more than the calculated ones."}], "members": [{"member": "Mo (bcc)", "note": "In the transmission's longer slab r²SCAN leaves a force of 0.11 eV/Å on a relaxed atom.", "r²SCAN": 1.01, "PBEsol": 0.97, "LAK": 1.07}, {"member": "Ta (bcc)", "note": "Its disturbed atoms lie in separate layers, or spread over more than 9 Å, so it may include a fault beside the named boundary, and its values are those of the whole. A lower candidate was set aside, since its grains had distorted to their middles or its relaxation hadn't ended. The bicrystal in which it was searched was distorted even in its grains' middles, so thicker grains may have another form.", "r²SCAN": 0.955, "PBEsol": 0.887, "LAK": 1.06, "PBEsol+SOC": 0.9}, {"member": "W (bcc)", "note": "In the transmission's longer slab r²SCAN leaves a force of 0.11 eV/Å on a relaxed atom.", "r²SCAN": 1.56, "PBEsol": 1.45, "LAK": 1.73, "PBEsol+SOC": 1.79}], "agreement": {"margin": 0.02, "all methods": {"on_each_member's_sign": {"agree": 3, "disagree": 0}, "on_each_pair's_order": {"agree": 2, "disagree": 0, "too_close_to_tell": 1}}, "PBEsol against r²SCAN": {"on_each_member's_sign": {"agree": 3, "disagree": 0}, "on_each_pair's_order": {"agree": 3, "disagree": 0}, "mean_difference": -0.0727, "mean_absolute_difference_as_percent_of_the_mean_size": 6.2, "mean_absolute_difference_in_changes_between_members_as_percent_of_their_mean_size": 11.6}, "LAK against r²SCAN": {"on_each_member's_sign": {"agree": 3, "disagree": 0}, "on_each_pair's_order": {"agree": 2, "disagree": 0, "too_close_to_tell": 1}, "mean_difference": 0.112, "mean_absolute_difference_as_percent_of_the_mean_size": 9.5, "mean_absolute_difference_in_changes_between_members_as_percent_of_their_mean_size": 18.2}, "PBEsol+SOC against r²SCAN": {"on_each_member's_sign": {"agree": 2, "disagree": 0}, "on_each_pair's_order": {"agree": 1, "disagree": 0}, "mean_difference": 0.0875, "mean_absolute_difference_as_percent_of_the_mean_size": 11.3, "mean_absolute_difference_in_changes_between_members_as_percent_of_their_mean_size": 47.1}}}]}